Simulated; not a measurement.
{"formula": "Sn5Se4", "space_group": "P2_1/c", "property": "band gap under pressure", "method": {"name": "r²SCAN+rVV10, from cells of slightly less and more volume with the shape and atoms relaxed, at 0 K", "program": "dft", "known_error": "In our tests of r²SCAN on nine mostly stiff crystals without moments, the gap's dE/d ln V was on average 1.0 eV from the measured one and its dE/dP 7 meV per GPa, though a soft crystal's error per GPa can be many times that."}, "notes": ["The slopes leave out spin–orbit coupling, which can change them."], "caution": "The crystal's structure or ground state is in some doubt; see the notes after the results.", "structure": {"cell": {"a": 7.654, "b": 5.778, "c": 12.435, "beta": 109.32}, "sites": [["Sn", "2a", 0, 0, 0], ["Sn", "4e", 0.1825, 0.173, 0.7028], ["Sn", "4e", 0.3553, 0.7354, 1.0292], ["Se", "4e", 0.0967, 0.1333, 0.372], ["Se", "4e", 0.4298, 0.6148, 0.343]], "relaxed_in": "r²SCAN+rVV10", "starting_structure": "a calculated one from the Open Quantum Materials Database"}, "values": {"gap_slope_with_pressure_meV_per_GPa": -284, "gap_slope_with_log_volume_eV": 7.36, "least_direct_gap_slope_with_log_volume_eV": 6.27, "hydrostatic_bulk_modulus_GPa": 25.9}, "ground_state": {"method": "r²SCAN+rVV10", "program": "dft", "energy_above_hull_meV_per_atom": 97, "band_gap_eV": 0.19, "band_gap_with_spin_orbit_eV": 0.2, "magnetic_order": "none"}, "notes_on_the_results": {"notes": ["With 1% less and more volume (steps of 0.01 in ln V), and the shape and atoms relaxed, the pressure changes by +0.26 and −0.26 GPa, which is a bulk modulus of 25.9 GPa. Each 1% of volume changes a by 0.60%, b by 0.29% and c by 0.42%, and the angles too.", "The r²SCAN+rVV10 gap changes by −76 meV when squeezed and by +71 meV when stretched, so dE/d ln V is 7.36 eV and dE/dP is −284.1 meV per GPa.", "The least direct gap changes by −66 meV when squeezed and by +60 meV when stretched, so its dE/d ln V is 6.27 eV and its dE/dP is −242.1 meV per GPa.", "The remaining notes are on the crystal's structure and ground state.", "The crystal's relaxation moved far from the starting structure.", "In r²SCAN+rVV10, a gap as narrow as this crystal's is often half the real one, or less."]}, "run_times": {"this_property": ["r²SCAN+rVV10 relaxation in a fixed cell, 9 runs (18 atoms, 80 k-points): from 26 s (3 steps) to 60 s (7 steps) on 16 vCPUs (AMD EPYC), summing to 5.8 min.", "r²SCAN+rVV10 single point with band energies, 3 runs (18 atoms, 48 k-points, bands at 117 k-points): 29 to 36 s each on 16 vCPUs (AMD EPYC), summing to 98 s.", "Together these used 2.0 vCPU-hours."]}}